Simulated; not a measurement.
{"formula": "Y2Rh3Sn5", "space_group": "Cmc2_1", "property": "relaxed structure and formation energy", "method": {"name": "r²SCAN", "program": "dft", "known_error": "On alloys and other crystals with few anions or none in our tests, it missed measured formation enthalpies by 0.05 eV per atom and volumes by 1.5% on average. Its competing phases and elements may have used one too. Put on one zero, their energies agreed within 0.13 meV per atom in nine of ten, but about one magnetic run in fifty ended in another state."}, "notes": ["A learned potential took the relaxation's first steps, and DFT finished it. No distortion of lower symmetry was looked for, except any that an order of spins or orbitals brings, so the crystal may be unstable against one.", "The values with spin–orbit coupling rest on a further run, with no atom moved. All the others leave it out.", "The hull is built from a list of measured and predicted phases of these elements, in the same method. Most of those were relaxed by a learned potential and then loosely by DFT, which in a few left the potential's cell as it was.", "In our tests the cohesive energies of 22 transition metals missed by 0.4 eV per atom on average, and a compound carries its elements' errors in proportion.", "The states at the Fermi level are averaged over about 0.1 eV.", "A label such as Y1 counts that element's sites, in the structure's order.", "The formation energy is relative to hcp Y (ferromagnetic in r²SCAN, unlike the real metal; the moments lower it by about 40 meV per atom), fcc Rh and grey Sn.", "r²SCAN puts grey tin, the reference for Sn, about 0.1 eV per atom too far below white tin, the metal (against the real difference in Mehl et al., arXiv:2010.07168). So a metal's formation energy can be about 0.1 eV too high for each Sn atom, as our fit to measured intermetallics also finds, with a wide scatter. That changes its energy above the hull only where elemental Sn is a competing phase."], "structure": {"cell": {"a": 4.409, "b": 26.391, "c": 7.224}, "sites": [["Y", "4a", 0, 0.0244, 0], ["Y", "4a", 0, 0.3281, 0.0193], ["Rh", "4a", 0, 0.1063, 0.7446], ["Rh", "4a", 0, 0.2776, 0.5276], ["Rh", "4a", 0, 0.4494, 0.7784], ["Sn", "4a", 0, 0.0963, 0.3747], ["Sn", "4a", 0, 0.2051, 0.8131], ["Sn", "4a", 0, 0.2103, 0.2403], ["Sn", "4a", 0, 0.3801, 0.4928], ["Sn", "4a", 0, 0.4526, 0.1617]], "relaxed_in": "r²SCAN", "before_relaxation": {"source": "a measured one from the Crystallography Open Database", "space_group": "Cmc2_1", "cell": {"a": 4.387, "b": 26.212, "c": 7.155}, "sites": [["Y", "4a", 0, 0.023, 0], ["Y", "4a", 0, 0.328, 0.0181], ["Rh", "4a", 0, 0.1066, 0.7438], ["Rh", "4a", 0, 0.2767, 0.5291], ["Rh", "4a", 0, 0.4493, 0.782], ["Sn", "4a", 0, 0.0965, 0.3706], ["Sn", "4a", 0, 0.2049, 0.8128], ["Sn", "4a", 0, 0.21, 0.2387], ["Sn", "4a", 0, 0.3793, 0.4973], ["Sn", "4a", 0, 0.4527, 0.1655]]}}, "values": {"formation_energy_eV_per_atom": -0.755, "energy_above_hull_meV_per_atom": 0, "cohesive_energy_eV_per_atom": 4.84, "band_gap_eV": 0.0, "states_at_fermi_level_per_eV_per_atom": 0.4, "unenhanced_sommerfeld_coefficient_mJ_per_K2_per_mol_of_atoms": 0.94, "density_g_per_cm3": 8.53, "volume_Å3_per_atom": 21.01, "magnetic_order": "none", "formation_energy_with_spin_orbit_eV_per_atom": -0.752, "band_gap_with_spin_orbit_eV": 0.0, "states_at_fermi_level_with_spin_orbit_per_eV_per_atom": 0.4, "dimensions_of_bonding": 3, "is_polar": true, "nearest_neighbours_Å": {"Rh–Sn": 2.61, "Y–Rh": 2.84, "Y–Sn": 3.13}, "neighbours": {"Y1": "5 Rh (1 at 2.84, 2 at 3.06 and 2 at 3.37 Å) and 8 Sn at 3.13 to 3.35 Å", "Y2": "10 Sn at 3.15 to 3.69 Å and 5 Rh (2 at 3.24, 2 at 3.56 and 1 at 3.65 Å) [1 more Sn at 4.04 Å]", "Rh1": "6 Sn at 2.65 to 2.86 Å and 3 Y (1 at 2.84 and 2 at 3.24 Å)", "Rh2": "7 Sn at 2.71 to 2.81 Å and 2 Y at 3.56 Å", "Rh3": "5 Sn at 2.61 to 2.77 Å and 4 Y (2 at 3.06 and 2 at 3.37 Å)", "Sn1": "3 Rh (2 at 2.61 and 1 at 2.69 Å), 4 Y (2 at 3.15, 1 at 3.30 and 1 at 3.31 Å) and 3 Sn (1 at 3.16 and 2 at 3.29 Å)", "Sn2": "4 Rh (1 at 2.65, 2 at 2.73 and 1 at 2.81 Å), 5 Sn (1 at 3.09, 2 at 3.18 and 2 at 3.41 Å) and 3 Y (2 at 3.18 and 1 at 3.57 Å)", "Sn3": "3 Rh (2 at 2.71 and 1 at 2.73 Å), 4 Sn (1 at 3.09, 1 at 3.16 and 2 at 3.18 Å) and 3 Y (2 at 3.15 and 1 at 3.50 Å)", "Sn4": "4 Rh (1 at 2.72, 1 at 2.76 and 2 at 2.86 Å), 3 Sn (1 at 3.06 and 2 at 3.41 Å) and 3 Y (2 at 3.35 and 1 at 3.69 Å) [2 more Sn at 3.59 Å]", "Sn5": "4 Rh (1 at 2.72, 2 at 2.76 and 1 at 2.77 Å), 3 Sn (1 at 3.06 and 2 at 3.29 Å) and 5 Y (2 at 3.13, 2 at 3.35 and 1 at 3.44 Å)"}, "shortest_distances_of_other_pairs_Å": {"Y–Y": 3.83}, "lowest_mixture_of_other_formulas": [{"formula": "Y5Rh8Sn15", "space_group": "Pm", "share_of_atoms": 0.817, "formation_energy_eV_per_atom": -0.696, "structure_is_by_analogy": true}, {"formula": "YRhSn", "space_group": "P-62m", "share_of_atoms": 0.113, "formation_energy_eV_per_atom": -0.951, "structure_is_from": "the Materials Project"}, {"formula": "Y4Rh7Sn6", "space_group": "Im-3m", "share_of_atoms": 0.071, "formation_energy_eV_per_atom": -0.865, "structure_is_by_analogy": true}], "energy_above_that_mixture_meV_per_atom": -18}, "measured": ["Measured at an unlisted temperature: a = 4.387 Å, b = 26.212 Å and c = 7.155 Å (Meot-Meyer et al., Materials Research Bulletin 19, 1181, 1984; COD 1522512). The relaxed volume is 2.2% larger. In the measured cell, the relaxed fractional coordinates put every atom within 0.04 Å of its measured place.", "Measured: band gap 0 eV (metallic, no gap).", "Measured: volume 20.57 Å³/atom (diffraction)."], "notes_on_the_results": {"notes": ["Learned potentials relaxed some other structures of this formula and put them higher, and DFT didn't calculate them. The nearest are in space groups Ibam and C2/c, and are estimated to lie about 85 and 90 meV per atom higher.", "The relaxed crystal is itself among the listed phases, one from the Materials Project, and the Materials Project or the COD lists a sample in its space group.", "No lower state came from starting with parallel spins."]}, "run_times": {"relaxation_and_ground_state": ["r²SCAN single point, 2 runs (20 atoms): 37 s (80 k-points, light settings) and 48 s (20 k-points, spin-polarised) on 4 vCPUs (AMD EPYC).", "r²SCAN single point, 3 runs (20 atoms): from 15 s to 29 s (both of those: 80 k-points, spin-polarised, light settings) on 16 vCPUs (AMD EPYC), summing to 66 s.", "r²SCAN relaxation, 2 runs (20 atoms): 37 s (135 k-points, 6 steps) and 58 s (288 k-points, 4 steps) on 16 vCPUs (AMD EPYC).", "r²SCAN single point with band energies (20 atoms, 120 k-points, bands at 123 k-points): 54 s on 16 vCPUs (AMD EPYC).", "r²SCAN single point with density of states (20 atoms, 80 k-points, 640-point k-mesh for the density of states): 46 s on 16 vCPUs (AMD EPYC).", "r²SCAN+SOC single point with density of states (20 atoms, 80 k-points, 640-point k-mesh for the density of states): 2.7 min on 16 vCPUs (AMD EPYC).", "Together these used 2.0 vCPU-hours."]}}